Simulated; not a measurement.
{"formula": "LuAl3C3", "space_group": "P6_3/mmc", "property": "Seebeck coefficient against doping and temperature", "of": {"carriers": "electrons"}, "method": {"name": "Boltzmann equation at a constant relaxation time, on HSE06's bands with spin–orbit coupling, as our own script fitted them to its levels and r²SCAN's", "program": "The DFT code and BoltzTraP2 26.3.1", "known_error": "In our tests on 16 doped crystals with gaps under 1 eV in r²SCAN, it missed 66 measured coefficients by 20 μV/K in the median, and nine in ten by under 70. Our checks add no k-points between the lines that a note describes, so a value can occasionally be off by several times what they show, above all where many bands cross near an edge, as in a supercell."}, "notes": ["Each mass is that of one parabolic band with as many electrons and the same conductivity or Seebeck coefficient. Those are of the electrons alone, and count the undoped crystal's own among them.", "The values without an axis are for grains of all orientations side by side.", "While one sign of carrier conducts, the coefficient depends on how the relaxation time changes with energy, and not on its length. The second set of values has scattering in proportion to the density of states, which in doped crystals missed measurements by more, nearly always falling short, and sometimes had the wrong sign.", "The highest power factor is sought among the dopings of 10¹⁷ to 10²¹ per cm³ that give the coefficient the carriers' own sign, and leave the Fermi level within 0.5 eV of the gap.", "Doping only moves the Fermi level in the static crystal's bands, which is crude at 10²¹ per cm³. Phonon drag and polarons are left out, and whether the crystal can be so doped or so heated isn't calculated."], "caution": "Some of these results are doubtful; see the notes after them.", "values": {"net_doping_per_cm3": [1e+18, 1e+19, 1e+20, 1e+21], "seebeck_coefficient_microvolt_per_K": {"300 K": [-470, -275, -107, -30], "600 K": [-559, -365, -180, -58], "900 K": [-335, -414, -230, -82]}, "seebeck_coefficient_with_scattering_by_density_of_states_microvolt_per_K": {"300 K": [-424, -231, -73, -10], "600 K": [-505, -314, -133, -29], "900 K": [-170, -353, -176, -49]}, "seebeck_coefficient_by_axis_microvolt_per_K": {"a": {"300 K": [-470, -276, -108, -33], "600 K": [-563, -367, -182, -62], "900 K": [-489, -422, -234, -88]}, "c": {"300 K": [-467, -272, -104, -8], "600 K": [-542, -357, -170, -23], "900 K": [62, -372, -208, -39]}}, "conductivity_over_relaxation_time_1e18_per_ohm_m_s": {"300 K": [0.091, 0.91, 8.8, 74], "600 K": [0.088, 0.87, 8.5, 73], "900 K": [0.16, 0.84, 8.2, 71]}, "conductivity_over_relaxation_time_by_axis_1e18_per_ohm_m_s": {"a": {"300 K": [0.11, 1.1, 11, 97], "600 K": [0.11, 1.1, 11, 96], "900 K": [0.17, 1.1, 10, 95]}, "c": {"300 K": [0.049, 0.49, 4.6, 27], "600 K": [0.046, 0.45, 4.3, 25], "900 K": [0.13, 0.42, 3.9, 23]}}, "undoped_seebeck_coefficient_microvolt_per_K": {"300 K": -116, "600 K": -103, "900 K": -105}, "undoped_seebeck_coefficient_with_scattering_by_density_of_states_microvolt_per_K": {"300 K": 353, "600 K": 148, "900 K": 68}, "undoped_seebeck_coefficient_by_axis_microvolt_per_K": {"a": {"300 K": -861, "600 K": -512, "900 K": -381}, "c": {"300 K": 768, "600 K": 419, "900 K": 295}}, "undoped_conductivity_over_relaxation_time_1e18_per_ohm_m_s": {"300 K": 3.1e-06, "600 K": 0.0075, "900 K": 0.13}, "undoped_conductivity_over_relaxation_time_by_axis_1e18_per_ohm_m_s": {"a": {"300 K": 2.5e-06, "600 K": 0.0063, "900 K": 0.11}, "c": {"300 K": 4.3e-06, "600 K": 0.0098, "900 K": 0.16}}, "undoped_carriers_of_each_sign_per_cm3": {"300 K": 18000000000000.0, "600 K": 4.7e+16, "900 K": 8.7e+17}, "fermi_level_above_the_conduction_band_bottom_eV": {"300 K": [-0.08, -0.01, 0.09, 0.38], "600 K": [-0.21, -0.09, 0.06, 0.37], "900 K": [-0.33, -0.18, 0.02, 0.36]}, "conductivity_mass_in_electron_masses": {"300 K": [0.31, 0.31, 0.32, 0.38], "600 K": [0.32, 0.32, 0.33, 0.39], "900 K": [0.34, 0.34, 0.34, 0.4]}, "seebeck_mass_in_electron_masses": {"300 K": [0.83, 0.83, 0.84, 1.0], "600 K": [0.85, 0.85, 0.87, 0.98], "900 K": [0.88, 0.88, 0.89, 0.96]}, "highest_power_factor_over_relaxation_time_1e10_W_per_m_K2_s": {"300 K": 10, "600 K": 30, "900 K": 54}, "doping_at_that_power_factor_per_cm3": {"300 K": 7e+19, "600 K": 2e+20, "900 K": 4e+20}, "seebeck_coefficient_at_that_power_factor_microvolt_per_K": {"300 K": -128, "600 K": -126, "900 K": -132}, "gap_of_these_bands_eV": 0.7}, "structure": {"cell": {"a": 3.388, "c": 17.041}, "sites": [["Lu", "2a", 0, 0, 0], ["Al", "2c", "1/3", "2/3", 0.25], ["Al", "4f", "1/3", "2/3", 0.6323], ["C", "2d", "1/3", "2/3", 0.75], ["C", "4f", "1/3", "2/3", 0.0906]], "relaxed_in": "r²SCAN", "starting_structure": "a calculated one from the Materials Project"}, "ground_state": {"method": "r²SCAN", "program": "dft", "energy_above_hull_meV_per_atom": 0, "magnetic_order": "none"}, "notes_on_the_results": {"notes": ["The bands are r²SCAN's, corrected by a fit to HSE06's own levels at 44 k-points. Near the edges the fit misses a point that is left out of it by about 5 meV, on average.", "The bands have a gap of 0.70 eV, against a gap of 0.28 eV in r²SCAN with spin–orbit coupling. HSE06 was made self-consistent on a thin k-mesh, which can widen a narrow gap by about 0.05 eV.", "The sums count the calculated bands' states within 1.2 eV of the band edges, with BoltzTraP2's limit on the Fermi function's argument (fd._FD_XMAX) set to 60. For the second set, our script finds the mean squared velocity at each energy in bins of 0.005 meV, on up to eight randomly shifted k-meshes.", "BoltzTraP2 interpolated the bands from 226 k-points that symmetry leaves distinct, and misses further points near the edges by about 1 meV. The crystal's lattice planes lie up to 17.0 Å apart, so each k-point near a band edge was put on a line of 12 across the zone, at right angles to those planes. As a check, the sums were repeated with lines of half as many, and with a Fourier series that is smoother from one line to the next, each time with other random shifts. That changes the given tables of Seebeck coefficients and conductivities by 5% or less, with a coefficient's size taken as at least 86 μV/K and at most 500.", "The undoped crystal's own electrons and holes change the coefficient by 10 μV/K or more up to 10¹⁸ per cm³ at 900 K, and the second set's often at heavier doping and lower temperature too. Those values hang on the gap, and on giving electrons and holes the same relaxation time.", "The undoped values hang on the gap, and the coefficient above all on the assumption that electrons and holes have the same relaxation time. At 300, 600 and 900 K the two sets disagree even in its sign, so the bands alone don't settle it. At 300 and 600 K they hold only for a perfect crystal, since a real one's defects can outnumber so few carriers.", "The remaining notes are on the crystal's structure and ground state.", "In r²SCAN, a gap as narrow as this crystal's is often half the real one, or less."]}, "run_times": {"this_property": ["r²SCAN+SOC single point with band energies, 5 runs (14 atoms, 162 k-points): from 9 s (bands at 5 k-points) to 20 s (bands at 78 k-points) on 16 vCPUs (AMD EPYC), summing to 67 s.", "Gaussian-process model of a hybrid's correction to the bands, 3 runs: 1 to 2 s each on 4 vCPUs (AMD EPYC), summing to 5 s.", "HSE06+SOC single point with band energies, 2 runs (14 atoms, 25 k-points, light settings): 1.7 min (bands at 22 k-points) and 1.8 min (bands at 17 k-points) on 16 vCPUs (AMD EPYC).", "r²SCAN+SOC single point with band energies (14 atoms, 162 k-points, bands at 118 k-points): 20 s on 16 vCPUs (Intel Xeon).", "BoltzTraP2, band interpolation and Boltzmann transport, 3 runs (14 atoms, 8 bands): from 12 s (184 irreducible k-points) to 17 s (226 irreducible k-points) on 4 vCPUs (AMD EPYC), summing to 42 s.", "Together these used 83 vCPU-minutes."]}}